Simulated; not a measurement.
{"material": "amorphous Si₂N₂O", "nominal_atomic_percent": {"N": 40.0, "O": 20.0, "Si": 40.0}, "how_its_cells_were_made": "The learned potential PET-MAD-S 1.6 cooled 6 melts of about 100 atoms (starting temperature 3600 to 4200 K) at 79 to 93 K/ps, with its pressure corrected to DFT's, to 45% of their starting temperature, and then to 300 K in a few ps. VASP, in r²SCAN+rVV10 without spin, then relaxed each glass's atoms and volume at 0 K. Springs kept the hot anions from pairing. So fast a quench leaves more disorder than a real glass has, and the composition may really crystallise or unmix.", "cell": "Number 3 of 6. One cell's values scatter about the glass's.", "atoms_in_the_cell": {"N": 40, "O": 20, "Si": 40}, "structure": {"method": "A learned potential's quench, last relaxed in r²SCAN+rVV10 by our DFT code.", "cubic_cell_side_angstrom": 10.664, "positions_angstrom": {"N": [[10.66, 8.91, 3.55], [9.47, 6.73, 1.42], [9.12, 0.9, 10.47], [6.01, 4.75, 0.1], [8.02, 8.34, 3.21], [4.69, 9.04, 0.13], [4.64, 10.39, 8.02], [4.35, 4.68, 5.88], [1.02, 7.75, 0.2], [9.16, 6.46, 9.46], [1.29, 6.35, 2.89], [6.76, 4.79, 5.04], [3.54, 6.47, 4.38], [2.29, 1.09, 6.65], [10.33, 2.24, 1.96], [1.03, 1.91, 9.08], [9.31, 9.76, 5.45], [2.2, 2.2, 0.99], [0.48, 10.44, 1.37], [9.9, 0.84, 7.66], [5.26, 9.24, 2.99], [10.04, 9.31, 9.82], [8.78, 1.77, 5.14], [0.57, 5.06, 0.59], [2.55, 8.91, 2.62], [6.25, 7.0, 9.29], [1.51, 0.76, 3.66], [8.72, 0.28, 2.76], [0.29, 2.96, 6.49], [8.96, 4.34, 6.47], [7.75, 2.94, 2.92], [5.38, 4.82, 2.96], [3.98, 1.2, 10.2], [1.8, 3.68, 2.86], [5.14, 2.1, 7.29], [7.66, 8.92, 0.28], [2.23, 10.18, 9.93], [9.99, 4.18, 3.84], [4.01, 0.27, 5.11], [6.5, 7.22, 1.6]], "O": [[0.68, 7.83, 8.22], [0.45, 5.32, 7.86], [4.33, 4.63, 8.57], [3.35, 4.74, 0.87], [3.91, 7.13, 1.87], [6.34, 0.92, 3.99], [0.17, 7.29, 5.83], [8.1, 8.84, 8.38], [9.55, 3.34, 8.95], [7.22, 0.39, 6.76], [7.02, 0.3, 9.29], [2.54, 6.56, 6.95], [6.0, 7.09, 4.48], [1.55, 9.53, 5.56], [8.74, 4.24, 0.99], [6.5, 4.55, 7.72], [4.99, 2.82, 1.57], [1.52, 4.97, 5.26], [4.08, 0.65, 2.37], [7.73, 6.66, 7.02]], "Si": [[0.85, 9.46, 10.66], [1.18, 9.87, 2.82], [7.86, 1.42, 3.71], [5.13, 5.68, 4.51], [8.81, 0.48, 6.36], [3.99, 10.18, 9.66], [0.95, 6.69, 7.15], [1.27, 2.08, 2.55], [10.17, 4.06, 7.59], [8.15, 7.82, 1.55], [9.28, 3.51, 2.36], [4.97, 3.84, 7.26], [6.16, 0.64, 7.98], [9.66, 3.25, 5.34], [6.72, 4.07, 3.57], [9.06, 9.54, 3.71], [9.91, 1.72, 9.22], [7.52, 5.15, 6.49], [4.97, 0.1, 3.68], [9.5, 5.44, 0.23], [2.29, 0.27, 5.12], [6.36, 7.95, 3.18], [10.44, 7.69, 9.54], [8.39, 9.93, 9.73], [5.66, 5.33, 9.31], [4.95, 4.45, 1.29], [6.16, 8.03, 0.08], [4.09, 8.78, 1.77], [4.0, 0.84, 6.8], [1.92, 4.1, 1.16], [0.84, 1.61, 7.36], [2.95, 5.62, 5.7], [2.78, 7.17, 3.06], [2.21, 1.25, 10.11], [9.7, 0.75, 1.39], [0.94, 4.86, 3.75], [0.11, 8.82, 5.27], [0.53, 6.67, 1.4], [3.98, 1.71, 1.15], [7.79, 7.27, 8.54]]}}, "density": {"method": "The volume that VASP's r²SCAN+rVV10 gave after the learned potential's quench.", "known_error": "It was 4% from the measured density (root mean square) in 45 oxide glasses and dense films.", "g_per_cm3": 2.74}, "thermal_conductivity": {"method": "Calculated by the harmonic theory of Allen and Feldman, in r²SCAN+rVV10 without spin, by our plane-wave PAW DFT code. That relaxed the cell's atoms again at its volume, to 0.003 eV/Å, and found its force constants by perturbation theory, at 500 eV and Γ. They were interpolated to 4×4×4 wavevectors, with the long-ranged forces of the Born charges. A mode's diffusivity sums its couplings to the others by the heat flux, and we gave that sum's delta function a Gaussian's standard deviation of 1.8 meV, which is four spacings of the lower half of the modes. The modes have Bose–Einstein statistics, and the structure is frozen at every temperature. Anharmonicity, the long free paths of sound waves, any electrons' heat and a film's interfaces are left out.", "known_error": "It usually reads low, and it failed its check on films. For about 55 bulk oxide glasses at room temperature, it gave a median 0.8 of the measured value, and 0.65 to 1.1 for eight in ten. About a quarter of those were measured as diffusivities, which we multiplied by our own heat capacities. For 19 oxide and nitride films the median was 0.8 too, but that range was 0.5 to 1.6, and it predicted the changes between one laboratory's films no better than assuming none. In–Zn and In–Ga–Zn oxides read 0.45 to 0.75, and no oxide of Hf or Zr could be checked. Other temperatures are nearly unchecked, and the cold values can be much lower still, as Si₃N₄'s was at 100 K.", "cautions": ["Some of these results are doubtful; see the notes after them."], "at_300_k_w_per_m_k": 1.15, "along_x_y_and_z_at_300_k_w_per_m_k": [1.24, 1.1, 1.11], "by_temperature_w_per_m_k": {"100 K": 0.443, "150 K": 0.694, "200 K": 0.887, "250 K": 1.03, "300 K": 1.15, "400 K": 1.3, "500 K": 1.4, "600 K": 1.46}, "notes_on_the_results": {"cautions": ["In this cell, halving or doubling the Gaussian changes the value at 100 K by 14%."]}}, "dielectric_response": {"method": "Perturbation theory in r²SCAN+rVV10 by our DFT code, on a shifted 2×2×2 mesh, with the ions' part from the harmonic modes at Γ. One soft mode can dominate that part in a cell.", "known_error": "These weren't themselves checked against measurements. In 356 oxide cells both constants were a median 2% above those of a method in VASP, whose static constant erred by about 25% against measured oxides. That one was 1.6 to 1.8 times too high for five of nine films with much La or Zr, and only 0.4 to 0.6 of the four highest measured constants, those of Nb₂O₅, SrTa₂O₆, LaLuO₃ and a bismuth borate.", "electronic_dielectric_constant": 3.34, "static_dielectric_constant": 6.4, "mean_born_charges_e": {"N": -2.24, "O": -1.89, "Si": 3.19}}, "run_times": ["r²SCAN+rVV10 relaxation, perturbation theory with a field and Allen–Feldman sums in our DFT code (100 atoms): 366 s on 16 vCPUs (AMD EPYC)."]}